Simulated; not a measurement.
{"formula": "C12H18", "space_group": "P-1", "property": "infrared spectrum", "method": {"name": "r²SCAN+rVV10, from the harmonic vibrations at Γ and the Born charges, with the response to a field in r²SCAN", "program": "dft", "known_error": "In our tests of r²SCAN on 200 measured infrared and Raman lines of 41 crystals, half of the frequencies were within 1.6% and nine in ten within 7%, soft ones worst, but no intensity was compared with a measurement."}, "notes": ["By symmetry, the optical modes are 45Ag, seen in Raman spectra alone; and 42Au, seen in infrared spectra alone.", "Only a few kinds of bond are examined in naming a mode's motion, so it may also stretch others.", "The lines are at their harmonic, transverse frequencies. Stability away from Γ wasn't calculated. Intensities are areas, averaged over directions and for a mole of the formula as it's written. A relative one has the largest as 100, and is null where symmetry forbids the line. Only the main shares of the kinetic energy are given.", "Harmonic stretches of bonds to H lie several per cent above the real ones.", "The remaining notes are on the crystal's structure and ground state.", "In a crystal of molecules, the gap in r²SCAN+rVV10 was typically 35 to 45% narrower than by G₀W₀ in our tests."], "structure": {"cell": {"a": 5.17, "b": 5.977, "c": 7.946, "alpha": 104.52, "beta": 100.06, "gamma": 101.01}, "sites": [["C", "2i", 0.0669, 0.118, 0.1841], ["C", "2i", 0.1201, 0.8156, 0.9326], ["C", "2i", 0.1518, 0.2557, 0.3798], ["C", "2i", 0.1816, 0.9296, 0.117], ["C", "2i", 0.2626, 0.6276, 0.8615], ["C", "2i", 0.3672, 0.8451, 0.242], ["H", "2i", 0.02, 0.1857, 0.4587], ["H", "2i", 0.1474, 0.4418, 0.3992], ["H", "2i", 0.1644, 0.4509, 0.8672], ["H", "2i", 0.271, 0.6114, 0.723], ["H", "2i", 0.3574, 0.2532, 0.4391], ["H", "2i", 0.324, 0.882, 0.3743], ["H", "2i", 0.3441, 0.6532, 0.1922], ["H", "2i", 0.4712, 0.6727, 0.9389], ["H", "2i", 0.4185, 0.0701, 0.7418]], "relaxed_in": "r²SCAN+rVV10", "starting_structure": "a measured one from the Crystallography Open Database"}, "values": {"infrared_active_lines": 42, "strongest_line_cm-1": 2988, "its_intensity_km_per_mol": 166, "total_intensity_km_per_mol": 990, "highest_polar_longitudinal_frequency_cm-1": 3124, "lines": [{"frequency_cm-1": 74, "symmetry": "Ag", "relative_intensity": null, "raman_active": true, "kinetic_energy": "C 74%, H 26%", "motion": "turns C₁₂H₁₈ groups"}, {"frequency_cm-1": 95, "symmetry": "Ag", "relative_intensity": null, "raman_active": true, "kinetic_energy": "C 79%, H 21%", "motion": "turns C₁₂H₁₈ groups"}, {"frequency_cm-1": 130, "symmetry": "Au", "relative_intensity": 0, "raman_active": false, "kinetic_energy": "H 71%, C 29%", "motion": "bends C₁₂H₁₈ groups"}, {"frequency_cm-1": 132, "symmetry": "Ag", "relative_intensity": null, "raman_active": true, "kinetic_energy": "C 58%, H 42%", "motion": "turns C₁₂H₁₈ groups"}, {"frequency_cm-1": 139, "symmetry": "Au", "relative_intensity": 0, "raman_active": false, "kinetic_energy": "H 89%", "motion": "bends C₁₂H₁₈ groups"}, {"frequency_cm-1": 160, "symmetry": "Au", "relative_intensity": 0, "raman_active": false, "kinetic_energy": "C 63%, H 37%", "motion": "bends C₁₂H₁₈ groups"}, {"frequency_cm-1": 165, "symmetry": "Ag", "relative_intensity": null, "raman_active": true, "kinetic_energy": "H 79%, C 21%", "motion": "bends C₁₂H₁₈ groups"}, {"frequency_cm-1": 178, "symmetry": "Au", "relative_intensity": 0, "raman_active": false, "kinetic_energy": "H 84%, C 16%", "motion": "bends C₁₂H₁₈ groups"}, {"frequency_cm-1": 183, "symmetry": "Ag", "relative_intensity": null, "raman_active": true, "kinetic_energy": "H 90%", "motion": "bends C₁₂H₁₈ groups"}, {"frequency_cm-1": 194, "symmetry": "Ag", "relative_intensity": null, "raman_active": true, "kinetic_energy": "H 63%, C 37%", "motion": "bends C₁₂H₁₈ groups"}, {"frequency_cm-1": 211, "symmetry": "Au", "relative_intensity": 3, "raman_active": false, "kinetic_energy": "C 54%, H 46%", "motion": "bends C₁₂H₁₈ groups"}, {"frequency_cm-1": 227, "symmetry": "Ag", "relative_intensity": null, "raman_active": true, "kinetic_energy": "C 58%, H 42%", "motion": "bends C₁₂H₁₈ groups"}, {"frequency_cm-1": 251, "symmetry": "Au", "relative_intensity": 20, "raman_active": false, "kinetic_energy": "C 67%, H 33%", "motion": "bends C₁₂H₁₈ groups"}, {"frequency_cm-1": 348, "symmetry": "Au", "relative_intensity": 3, "raman_active": false, "kinetic_energy": "C 63%, H 37%", "motion": "bends C₁₂H₁₈ groups"}, {"frequency_cm-1": 357, "symmetry": "Au", "relative_intensity": 2, "raman_active": false, "kinetic_energy": "C 62%, H 38%", "motion": "bends C₁₂H₁₈ groups"}, {"frequency_cm-1": 363, "symmetry": "Ag", "relative_intensity": null, "raman_active": true, "kinetic_energy": "C 76%, H 24%", "motion": "bends C₁₂H₁₈ groups"}, {"frequency_cm-1": 377, "symmetry": "Ag", "relative_intensity": null, "raman_active": true, "kinetic_energy": "C 75%, H 25%", "motion": "bends C₁₂H₁₈ groups"}, {"frequency_cm-1": 414, "symmetry": "Ag", "relative_intensity": null, "raman_active": true, "kinetic_energy": "C 55%, H 45%", "motion": "bends C₁₂H₁₈ groups"}, {"frequency_cm-1": 424, "symmetry": "Ag", "relative_intensity": null, "raman_active": true, "kinetic_energy": "C 54%, H 46%", "motion": "bends C₁₂H₁₈ groups"}, {"frequency_cm-1": 455, "symmetry": "Au", "relative_intensity": 0, "raman_active": false, "kinetic_energy": "C 55%, H 45%", "motion": "bends C₁₂H₁₈ groups"}, {"frequency_cm-1": 465, "symmetry": "Ag", "relative_intensity": null, "raman_active": true, "kinetic_energy": "C 85%", "motion": "bends C₁₂H₁₈ groups"}, {"frequency_cm-1": 466, "symmetry": "Ag", "relative_intensity": null, "raman_active": true, "kinetic_energy": "C 85%", "motion": "bends C₁₂H₁₈ groups"}, {"frequency_cm-1": 571, "symmetry": "Ag", "relative_intensity": null, "raman_active": true, "kinetic_energy": "C 83%, H 17%", "motion": "stretches C–C symmetrically"}, {"frequency_cm-1": 580, "symmetry": "Au", "relative_intensity": 4, "raman_active": false, "kinetic_energy": "C 76%, H 24%", "motion": "bends C₁₂H₁₈ groups"}, {"frequency_cm-1": 586, "symmetry": "Au", "relative_intensity": 5, "raman_active": false, "kinetic_energy": "C 76%, H 24%", "motion": "bends C₁₂H₁₈ groups"}, {"frequency_cm-1": 592, "symmetry": "Ag", "relative_intensity": null, "raman_active": true, "kinetic_energy": "C 62%, H 38%", "motion": "bends C₁₂H₁₈ groups"}, {"frequency_cm-1": 607, "symmetry": "Au", "relative_intensity": 1, "raman_active": false, "kinetic_energy": "C 82%, H 18%", "motion": "bends C₁₂H₁₈ groups"}, {"frequency_cm-1": 738, "symmetry": "Ag", "relative_intensity": null, "raman_active": true, "kinetic_energy": "C 76%, H 24%", "motion": "bends C₁₂H₁₈ groups"}, {"frequency_cm-1": 816, "symmetry": "Au", "relative_intensity": 0, "raman_active": false, "kinetic_energy": "C 65%, H 35%", "motion": "stretches C–C"}, {"frequency_cm-1": 818, "symmetry": "Au", "relative_intensity": 0, "raman_active": false, "kinetic_energy": "C 65%, H 35%", "motion": "stretches C–C"}, {"frequency_cm-1": 984, "symmetry": "Ag", "relative_intensity": null, "raman_active": true, "kinetic_energy": "H 61%, C 39%", "motion": "bends C₁₂H₁₈ groups"}, {"frequency_cm-1": 990, "symmetry": "Ag", "relative_intensity": null, "raman_active": true, "kinetic_energy": "H 61%, C 39%", "motion": "bends C₁₂H₁₈ groups"}, {"frequency_cm-1": 996, "symmetry": "Au", "relative_intensity": 4, "raman_active": false, "kinetic_energy": "H 73%, C 27%", "motion": "bends C₁₂H₁₈ groups"}, {"frequency_cm-1": 1006, "symmetry": "Au", "relative_intensity": 9, "raman_active": false, "kinetic_energy": "H 73%, C 27%", "motion": "bends C₁₂H₁₈ groups"}, {"frequency_cm-1": 1022, "symmetry": "Ag", "relative_intensity": null, "raman_active": true, "kinetic_energy": "H 67%, C 33%", "motion": "bends C₁₂H₁₈ groups"}, {"frequency_cm-1": 1028, "symmetry": "Ag", "relative_intensity": null, "raman_active": true, "kinetic_energy": "H 69%, C 31%", "motion": "bends C₁₂H₁₈ groups"}, {"frequency_cm-1": 1046, "symmetry": "Au", "relative_intensity": 11, "raman_active": false, "kinetic_energy": "H 60%, C 40%", "motion": "bends C₁₂H₁₈ groups"}, {"frequency_cm-1": 1055, "symmetry": "Au", "relative_intensity": 20, "raman_active": false, "kinetic_energy": "H 60%, C 40%", "motion": "bends C₁₂H₁₈ groups"}, {"frequency_cm-1": 1060, "symmetry": "Ag", "relative_intensity": null, "raman_active": true, "kinetic_energy": "H 56%, C 44%", "motion": "bends C₁₂H₁₈ groups"}, {"frequency_cm-1": 1077, "symmetry": "Au", "relative_intensity": 20, "raman_active": false, "kinetic_energy": "H 52%, C 48%", "motion": "bends C₁₂H₁₈ groups"}, {"frequency_cm-1": 1081, "symmetry": "Au", "relative_intensity": 9, "raman_active": false, "kinetic_energy": "H 51%, C 49%", "motion": "bends C₁₂H₁₈ groups"}, {"frequency_cm-1": 1086, "symmetry": "Ag", "relative_intensity": null, "raman_active": true, "kinetic_energy": "C 73%, H 27%", "motion": "stretches C–C"}, {"frequency_cm-1": 1091, "symmetry": "Ag", "relative_intensity": null, "raman_active": true, "kinetic_energy": "C 74%, H 26%", "motion": "stretches C–C"}, {"frequency_cm-1": 1109, "symmetry": "Ag", "relative_intensity": null, "raman_active": true, "kinetic_energy": "H 53%, C 47%", "motion": "bends C₁₂H₁₈ groups"}, {"frequency_cm-1": 1270, "symmetry": "Au", "relative_intensity": 0, "raman_active": false, "kinetic_energy": "C 84%, H 16%", "motion": "stretches C–C"}, {"frequency_cm-1": 1325, "symmetry": "Ag", "relative_intensity": null, "raman_active": true, "kinetic_energy": "C 97%", "motion": "stretches C–C antisymmetrically"}, {"frequency_cm-1": 1338, "symmetry": "Au", "relative_intensity": 0, "raman_active": false, "kinetic_energy": "C 88%", "motion": "stretches C–C antisymmetrically"}, {"frequency_cm-1": 1378, "symmetry": "Ag", "relative_intensity": null, "raman_active": true, "kinetic_energy": "H 80%, C 20%", "motion": "bends C₁₂H₁₈ groups"}, {"frequency_cm-1": 1381, "symmetry": "Au", "relative_intensity": 2, "raman_active": false, "kinetic_energy": "H 82%, C 18%", "motion": "bends C₁₂H₁₈ groups"}, {"frequency_cm-1": 1383, "symmetry": "Ag", "relative_intensity": null, "raman_active": true, "kinetic_energy": "H 81%, C 19%", "motion": "bends C₁₂H₁₈ groups"}, {"frequency_cm-1": 1390, "symmetry": "Au", "relative_intensity": 15, "raman_active": false, "kinetic_energy": "H 83%, C 17%", "motion": "bends C₁₂H₁₈ groups"}, {"frequency_cm-1": 1397, "symmetry": "Au", "relative_intensity": 0, "raman_active": false, "kinetic_energy": "H 72%, C 28%", "motion": "bends C₁₂H₁₈ groups"}, {"frequency_cm-1": 1406, "symmetry": "Ag", "relative_intensity": null, "raman_active": true, "kinetic_energy": "H 84%, C 16%", "motion": "bends C₁₂H₁₈ groups"}, {"frequency_cm-1": 1427, "symmetry": "Au", "relative_intensity": 1, "raman_active": false, "kinetic_energy": "C 65%, H 35%", "motion": "stretches C–C antisymmetrically"}, {"frequency_cm-1": 1432, "symmetry": "Au", "relative_intensity": 1, "raman_active": false, "kinetic_energy": "C 69%, H 31%", "motion": "stretches C–C antisymmetrically"}, {"frequency_cm-1": 1450, "symmetry": "Ag", "relative_intensity": null, "raman_active": true, "kinetic_energy": "H 91%", "motion": "bends C₁₂H₁₈ groups"}, {"frequency_cm-1": 1453, "symmetry": "Au", "relative_intensity": 41, "raman_active": false, "kinetic_energy": "H 91%", "motion": "bends C₁₂H₁₈ groups"}, {"frequency_cm-1": 1456, "symmetry": "Ag", "relative_intensity": null, "raman_active": true, "kinetic_energy": "H 90%", "motion": "bends C₁₂H₁₈ groups"}, {"frequency_cm-1": 1461, "symmetry": "Au", "relative_intensity": 10, "raman_active": false, "kinetic_energy": "H 94%", "motion": "bends C₁₂H₁₈ groups"}, {"frequency_cm-1": 1481, "symmetry": "Ag", "relative_intensity": null, "raman_active": true, "kinetic_energy": "H 95%", "motion": "bends C₁₂H₁₈ groups"}, {"frequency_cm-1": 1485, "symmetry": "Au", "relative_intensity": 30, "raman_active": false, "kinetic_energy": "H 79%, C 21%", "motion": "bends C₁₂H₁₈ groups"}, {"frequency_cm-1": 1485, "symmetry": "Ag", "relative_intensity": null, "raman_active": true, "kinetic_energy": "H 95%", "motion": "bends C₁₂H₁₈ groups"}, {"frequency_cm-1": 1489, "symmetry": "Ag", "relative_intensity": null, "raman_active": true, "kinetic_energy": "H 97%", "motion": "bends C₁₂H₁₈ groups"}, {"frequency_cm-1": 1490, "symmetry": "Au", "relative_intensity": 41, "raman_active": false, "kinetic_energy": "H 77%, C 23%", "motion": "bends C₁₂H₁₈ groups"}, {"frequency_cm-1": 1500, "symmetry": "Au", "relative_intensity": 25, "raman_active": false, "kinetic_energy": "H 87%", "motion": "bends C₁₂H₁₈ groups"}, {"frequency_cm-1": 1505, "symmetry": "Au", "relative_intensity": 6, "raman_active": false, "kinetic_energy": "H 85%", "motion": "bends C₁₂H₁₈ groups"}, {"frequency_cm-1": 1528, "symmetry": "Ag", "relative_intensity": null, "raman_active": true, "kinetic_energy": "H 95%", "motion": "bends C₁₂H₁₈ groups"}, {"frequency_cm-1": 1604, "symmetry": "Ag", "relative_intensity": null, "raman_active": true, "kinetic_energy": "C 90%", "motion": "stretches C–C antisymmetrically"}, {"frequency_cm-1": 1606, "symmetry": "Ag", "relative_intensity": null, "raman_active": true, "kinetic_energy": "C 90%", "motion": "stretches C–C antisymmetrically"}, {"frequency_cm-1": 2988, "symmetry": "Au", "relative_intensity": 100, "raman_active": false, "kinetic_energy": "H 95%", "motion": "stretches C–H"}, {"frequency_cm-1": 2990, "symmetry": "Ag", "relative_intensity": null, "raman_active": true, "kinetic_energy": "H 95%", "motion": "stretches C–H"}, {"frequency_cm-1": 2998, "symmetry": "Ag", "relative_intensity": null, "raman_active": true, "kinetic_energy": "H 96%", "motion": "stretches C–H"}, {"frequency_cm-1": 2999, "symmetry": "Au", "relative_intensity": 49, "raman_active": false, "kinetic_energy": "H 96%", "motion": "stretches C–H"}, {"frequency_cm-1": 3005, "symmetry": "Au", "relative_intensity": 16, "raman_active": false, "kinetic_energy": "H 96%", "motion": "stretches C–H"}, {"frequency_cm-1": 3005, "symmetry": "Ag", "relative_intensity": null, "raman_active": true, "kinetic_energy": "H 96%", "motion": "stretches C–H"}, {"frequency_cm-1": 3076, "symmetry": "Au", "relative_intensity": 50, "raman_active": false, "kinetic_energy": "H 93%", "motion": "stretches C–H"}, {"frequency_cm-1": 3078, "symmetry": "Ag", "relative_intensity": null, "raman_active": true, "kinetic_energy": "H 92%", "motion": "stretches C–H"}, {"frequency_cm-1": 3082, "symmetry": "Au", "relative_intensity": 13, "raman_active": false, "kinetic_energy": "H 93%", "motion": "stretches C–H"}, {"frequency_cm-1": 3083, "symmetry": "Ag", "relative_intensity": null, "raman_active": true, "kinetic_energy": "H 93%", "motion": "stretches C–H"}, {"frequency_cm-1": 3087, "symmetry": "Au", "relative_intensity": 5, "raman_active": false, "kinetic_energy": "H 92%", "motion": "stretches C–H"}, {"frequency_cm-1": 3090, "symmetry": "Ag", "relative_intensity": null, "raman_active": true, "kinetic_energy": "H 92%", "motion": "stretches C–H"}, {"frequency_cm-1": 3110, "symmetry": "Au", "relative_intensity": 36, "raman_active": false, "kinetic_energy": "H 91%", "motion": "stretches C–H antisymmetrically"}, {"frequency_cm-1": 3111, "symmetry": "Ag", "relative_intensity": null, "raman_active": true, "kinetic_energy": "H 91%", "motion": "stretches C–H antisymmetrically"}, {"frequency_cm-1": 3117, "symmetry": "Au", "relative_intensity": 32, "raman_active": false, "kinetic_energy": "H 91%", "motion": "stretches C–H antisymmetrically"}, {"frequency_cm-1": 3121, "symmetry": "Ag", "relative_intensity": null, "raman_active": true, "kinetic_energy": "H 91%", "motion": "stretches C–H antisymmetrically"}, {"frequency_cm-1": 3123, "symmetry": "Au", "relative_intensity": 9, "raman_active": false, "kinetic_energy": "H 91%", "motion": "stretches C–H antisymmetrically"}, {"frequency_cm-1": 3125, "symmetry": "Ag", "relative_intensity": null, "raman_active": true, "kinetic_energy": "H 91%", "motion": "stretches C–H antisymmetrically"}]}, "ground_state": {"method": "r²SCAN+rVV10", "program": "dft", "energy_above_hull_meV_per_atom": 66, "magnetic_order": "none"}, "notes_on_the_results": {"notes": ["The Born charges, as means over directions and each element's atoms, are 0.00 for C and 0.00 for H. A line's dipole needn't follow from the mean Born charges, since their principal values run from −0.24 to 0.39 for C.", "The remaining notes are on the crystal's structure and ground state.", "Its volume ends 7% smaller than in the measured structure from which it began. The calculation leaves out thermal and zero-point expansion."]}, "run_times": {"this_property": ["r²SCAN+rVV10 finite-difference Γ-point phonons with their ground state (30 atoms, 48 k-points): 2.4 min on 16 vCPUs (AMD EPYC).", "r²SCAN DFPT permittivity and Born charges with their ground state (30 atoms, 48 k-points, further k-points of its own for the field's response): 14 s on 16 vCPUs (Intel Xeon).", "Together these used 42 vCPU-minutes."]}}